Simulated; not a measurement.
{"reaction": "SeHEt → Se + C2H6", "what": "Reductive elimination of H–Et from ethylhydridoselenium, in the gas", "ligands": {"Et": "ethyl"}, "about": "Each species is calculated as one uncharged molecule in vacuum, in its lowest form found, whatever its form in a real solid, liquid or vapour. Molecules are chosen to fill series, and some have never been made.", "series": ["Reductive elimination of H–Et from MHEt, in the gas", "Reductive elimination of H–X from SeHX, in the gas"], "method": {"program": "The DFT code, in Gaussian basis sets, with all electrons and scalar relativity (X2C).", "structures": "Shapes, conformers and spins were searched with the learned potential OrbMol-v2. The lowest few of each spin were then relaxed in PBE0-D3(BJ), which also gave the harmonic vibrations. That used x2c-TZVPPall on C and H, and the energies' basis on other atoms.", "energies": "Single points on those structures, each with a search for lower electronic states, in x2c-TZVPPall (quadruple zeta from K on) with added diffuse functions, and with no counterpoise correction. Open shells are unrestricted, and so is a singlet where that lowers it. Each species has the spin that is lowest in ωB97M-V, which is the main method. ωB97M(2) is a double hybrid.", "CCSD(T)": "On restricted Hartree–Fock orbitals, in x2c-TZVPPall, plus MP2's change on going to x2c-QZVPPall with added diffuse functions. Hf to Hg instead have cc-pwCVTZ-PP and cc-pwCVQZ-PP, with core potentials. The valence is correlated, with any shells just under it, and the rest is frozen. It isn't extrapolated to a complete basis.", "thermal_terms": "An ideal gas at 1 bar, of rigid rotors with PBE0-D3(BJ)'s unscaled harmonic vibrations. The entropy of modes under about 100 cm⁻¹ is damped by Grimme's formula. Only one conformer counts, so entropies and free energies of floppy molecules are rough. All the methods share these terms, and the spin–orbit shift.", "charges_and_bond_orders": "Intrinsic charges and spin populations come from the DFT code's own form of intrinsic atomic orbitals, and bond orders are Wiberg–Mayer indices in similar orbitals.", "spin_orbit_coupling": "Only degenerate radicals' first-order lowering is counted, from their PBE0 orbitals, or for a free atom from the DFT code's built-in PBE atom."}, "check_against_measurements": "This reaction counts as unchecked, as the check had too few cases like it. On 16 measured enthalpies of reductive elimination (of H2, CH4, SiH4 or a halogen, mostly from groups 13 and 14), ωB97M-V is off by a mean of 11 kJ/mol (3.7%), and passes the marks that were set beforehand.", "check_of_the_search": "Of 139 random reactions that were searched again, with 2.5 times the effort and other random starts, 0 of 263 species and 2 of 32 saddles came out over 4 kJ/mol lower. The largest fall in a barrier was 41 kJ/mol (13%). The reaction enthalpies moved by a mean of 0.1 kJ/mol (0.04%). That leaves out 1 whose repeat hadn't ended.", "products_less_reactants": {"enthalpy_at_298_K_kJ_per_mol": {"ωB97M-V": 147.2, "PBE0-D3(BJ)": 160.3, "r²SCAN-D4": 159.7, "ωB97M(2)": 156.1, "CCSD(T)": 151.0}, "agreement": "The 5 values agree on its sign. They span 13 kJ/mol, or 9% of ωB97M-V's.", "its_parts_kJ_per_mol": {"ωB97M-V electronic energy": 153.3, "spin–orbit shift": -12.1, "PBE0-D3(BJ) zero-point energy": 3.4, "heating to 298 K": 2.5}, "PBE0-D3(BJ)_entropy_at_298_K_J_per_mol_K": 100, "ωB97M-V_Gibbs_energy_at_1_bar_kJ_per_mol": {"298 K": 117, "500 K": 97, "700 K": 78}, "D3(BJ)_dispersion's_part_of_PBE0's_value_kJ_per_mol": 6.8}, "barrier": {"path": "One step, in the reactant's spin, in which a hydrogen moves from the centre to the ligand, which leaves. No other mechanism was searched, and one may be faster. No saddle in the product's spin was searched, nor the crossing to it, so the real rate may be higher or lower by powers of ten.", "no_result": "The learned potential OrbMol-v2 found a saddle point, but neither PBE0-D3(BJ) nor ωB97M-V gave one from it that joins these reactants and products. That doesn't show that there is none."}, "species": [{"species": "SeHEt", "name": "ethylhydridoselenium", "formula": "C2H6Se", "spin": "singlet", "starts_relaxed": {"by the learned potential": 24, "by DFT, until clearly higher": 2}, "in_PBE0-D3(BJ)": {"bonds_to_the_centre": [{"ligand": "H", "count": 1, "distances_Å": {"Se–H": 1.467}, "bond_order": 0.98, "relaxed_force_constant_N_per_m": 344, "ligand's_intrinsic_charge_e": 0.06}, {"ligand": "Et", "count": 1, "distances_Å": {"Se–C": 1.957}, "bond_order": 1.0, "relaxed_force_constant_N_per_m": 242, "ligand's_intrinsic_charge_e": -0.02}], "angles_degrees": {"C–Se–H": [95]}, "centre's_charge_e": {"intrinsic": -0.04, "Bader": 0.15}, "dipole_moment_D": 1.55, "highest_filled_level_eV": -6.46, "orbital_gap_eV": 6.08, "zero_point_energy_kJ_per_mol": 192.7, "entropy_at_298_K_J_per_mol_K": 304, "strongest_harmonic_infrared_bands_[cm⁻¹,km/mol]": [[1269, 28], [2422, 18], [3042, 27], [3114, 24], [3150, 15]], "atoms_Å": "Se 0.000 0.000 0.000; H -1.446 -0.245 0.025; C -0.427 -0.285 -2.871; C 0.019 0.710 -1.824; H -0.355 0.155 -3.870; H 0.190 -1.184 -2.847; H -1.463 -0.587 -2.713; H -0.586 1.615 -1.835; H 1.058 1.006 -1.970"}}, {"species": "Se", "name": "selenium atom", "formula": "Se", "spin": "triplet", "⟨S²⟩_in_ωB97M-V": 2.003, "spins_tried": ["singlet", "triplet"], "electronic_energies_of_other_low_spins_over_this_one_kJ_per_mol": {"broken-symmetry singlet (a mixture of spins, with ⟨S²⟩ = 1.01 in ωB97M-V)": {"ωB97M-V": 37.3, "PBE0-D3(BJ)": 37.9, "r²SCAN-D4": 34.9, "ωB97M(2)": 42.4}}, "in_PBE0-D3(BJ)": {"centre's_intrinsic_spin_population": 2.0, "dipole_moment_D": 0.0, "highest_filled_level_eV": -6.86, "orbital_gap_eV": 2.66, "zero_point_energy_kJ_per_mol": 0.0, "entropy_at_298_K_J_per_mol_K": 177, "atoms_Å": "Se 0.000 0.000 0.000"}}, {"species": "C2H6", "name": "ethane", "formula": "C2H6", "smiles": "CC", "spin": "singlet"}], "run_times": ["search over shapes, conformers and spins, with the learned potential OrbMol-v2, 2 runs (8 to 9 atoms): 12 to 32 s each on 4 vCPUs (AMD EPYC, Intel Xeon).", "PBE0-D3(BJ) relaxations and vibrations, in the DFT code, 3 runs (1 to 9 atoms): 12 to 59 s each on 4 vCPUs (AMD EPYC).", "single points in four functionals, with PBE0's charges and bond orders, in the DFT code, 4 runs (1 to 9 atoms): 11 to 50 s each on 4 vCPUs (AMD EPYC).", "CCSD(T) in a triple-zeta basis, and MP2 in a quadruple-zeta one, in the DFT code (9 atoms): 19 s on 8 vCPUs (AMD EPYC).", "CCSD(T) in a triple-zeta basis, and MP2 in a quadruple-zeta one, in the DFT code, 2 runs (1 to 8 atoms): 7 to 8 s each on 4 vCPUs (AMD EPYC).", "search for the saddle point, with the learned potential OrbMol-v2 (9 atoms): 69 s on 4 vCPUs (AMD EPYC).", "PBE0-D3(BJ) saddle search and vibrations, in the DFT code (9 atoms): 134 s on 4 vCPUs (AMD EPYC).", "ωB97M-V saddle search, relaxations and vibrations, in the DFT code (9 atoms): 365 s on 4 vCPUs (AMD EPYC)."]}